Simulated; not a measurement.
{"formula": "SnNb2O6", "space_group": "R3m", "property": "spontaneous polarisation and its reversal", "method": {"name": "r²SCAN, by the Berry phase along a path from a relaxed non-polar structure, at 0 K", "program": "The DFT code, with our own scripts for that structure, the path, the branch and the barrier", "known_error": "In our tests on 22 ferroelectric phases, the polarisation at 0 K was typically 28% from the one measured at finite temperature and usually too high, by half or more in all five with barriers under 5 meV per atom. At worst it was 6.6 times the measured one in SrBi₂Ta₂O₉ and 3.5 times in Sn₂P₂S₆, or 1.9 and 2.3 times other published values, which we took up only after seeing those misses. No measurement tests the barrier or the field."}, "notes": ["The polarisation is the change from the reference, a non-polar structure halfway to the reversed crystal, on the one branch that the Berry phase follows over 6 points of a path from there to the crystal, which are interpolated and not relaxed. It is the charge that this route carries, and one that moves other atoms, or turns whole molecules, can give another size or the opposite sign.", "The reference was relaxed with its symmetry held, and is given with its own axes, origin and order of sites.", "The shifts of the crystal's sites run from the reference to the crystal, and are measured from the mean of the O atoms.", "The reference is the top of the path. Another route could be easier.", "The ideal field comes from the path's steepest slope of the energy against the polarisation, with the whole crystal turning over at once. Real crystals switch at far lower fields, by moving the walls between domains, if they don't break down first.", "Of two far references that were found, DFT was given only the one that a learned potential, PET-OMat, chose after relaxing each itself. No value here is the potential's.", "References were sought only in the crystal's primitive cell. An antipolar order that needs a larger cell wasn't tried, and could lie far lower, even below the crystal.", "Where a cation has a lone pair, as Pb, Bi and Sn can, r²SCAN can greatly overstate the polar distortion, as it did in PbTiO₃ and Sn₂P₂S₆.", "The values leave out spin–orbit coupling.", "The remaining notes are on the crystal's structure and ground state.", "The gap in r²SCAN is typically 20 to 30% too narrow, by our tests."], "caution": "Some of these results are doubtful; see the notes after them.", "structure": {"cell": {"a": 10.583, "c": 11.589}, "sites": [["Sn", "3a", 0, 0, 0], ["Sn", "3a", 0, 0, 0.2716], ["Sn", "3a", 0, 0, 0.6116], ["Nb", "18c", 0.0169, 0.3383, 0.1366], ["O", "9b", 0.0892, 0.9108, 0.1287], ["O", "9b", 0.1554, 0.8446, 0.789], ["O", "9b", 0.1799, 0.8201, 0.5136], ["O", "9b", 0.2339, 0.7661, 0.1764], ["O", "18c", 0.0499, 0.381, 0.9837]], "relaxed_in": "r²SCAN", "starting_structure": "a guess, made by putting other elements into another crystal's structure, and relaxing or resizing it with learned potentials"}, "values": {"spontaneous_polarisation_μC_per_cm2": 50.1, "switching_barrier_upper_bound_meV_per_atom": 13.2, "polar_well_depth_upper_bound_meV_per_atom": 13.2, "ideal_switching_field_upper_bound_MV_per_cm": 4.7, "its_components_along_the_axes_μC_per_cm2": {"c": -50.1}, "quanta_between_branches_μC_per_cm2": {"c": 49.5}, "shifts_along_the_polarisation_Å": {"Sn1": 0.11, "Sn2": 0.54, "Sn3": 0.17, "Nb": 0.17, "O1": -0.01, "O2": -0.05, "O3": 0.06, "O4": -0.01, "O5": 0.01}, "reference_band_gap_eV": 2.1, "reference_energy_above_the_crystal_meV_per_atom": 13.2, "reference_structure": {"space_group": "R-3m", "cell": {"a": 10.552, "c": 11.318}, "sites": [["Sn", "3a", 0, 0, 0], ["Sn", "6c", 0, 0, 0.3085], ["Nb", "18g", 0.3481, 0, 0.5], ["O", "18f", 0.279, 0, 0], ["O", "18h", 0.0938, 0.9062, 0.8094], ["O", "18h", 0.1535, 0.8465, 0.4662]]}}, "ground_state": {"method": "r²SCAN", "program": "dft", "energy_above_hull_meV_per_atom": 30, "magnetic_order": "none"}, "notes_on_the_results": {"notes": ["The path has a gap at every point that was calculated.", "The search went on to far references, which take a large shear, or a shift of over 1.2 Å for some atom or 0.56 Å as a root mean square. Their paths' values are printed only for comparison, since a real crystal may well not switch by so long a route.", "A far one, in space group C2/m, lies 166 meV per atom above the crystal. Its unrelaxed path's barrier is 620 meV per atom, and it carries 16.0 μC/cm².", "The remaining notes are on the crystal's structure and ground state.", "The crystal lies 30 meV per atom above another structure of this formula, a measured one (COD 9004194) in space group C2/c."]}, "run_times": {"this_property": ["r²SCAN relaxation, 5 runs (27 atoms): from 10 s (24 k-points, 2 steps) to 26 s (30 k-points, 14 steps) on 16 vCPUs (AMD EPYC), summing to 71 s.", "r²SCAN single point with band energies, 4 runs (27 atoms): from 9 s (24 k-points, bands at 20 k-points) to 20 s (24 k-points, bands at 74 k-points) on 16 vCPUs (AMD EPYC), summing to 52 s.", "r²SCAN single point with band energies, 2 runs (27 atoms, 32 k-points, bands at 15 k-points): 15 to 17 s each on 4 vCPUs (AMD EPYC).", "r²SCAN single point with Berry-phase polarisation, 6 runs (27 atoms, 4×4×4 k-mesh): 86 s to 1.8 min each on 4 vCPUs (AMD EPYC), summing to 9.4 min.", "r²SCAN single point with Berry-phase polarisation, 10 runs (27 atoms, 4×4×4 k-mesh): 49 to 71 s each on 16 vCPUs, summing to 9.3 min.", "The learned potential PET-OMat, screening of polarisation-switching paths (27 atoms, 2 paths): 34 s on 4 vCPUs (AMD EPYC).", "Together these used 3.7 vCPU-hours."]}}